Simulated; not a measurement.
{"formula": "SrSnIrO6", "space_group": "P-31c", "property": "refractive index and optical absorption", "method": {"name": "r²SCAN by independent particles, moved to HSE06's gap, without excitons, local fields, phonons or spin–orbit coupling", "program": "dft", "known_error": "We have no test on magnets, and in our tests on 54 other crystals with direct gaps over 1.2 eV, it missed the refractive index measured below the gap by 3% on average."}, "notes": ["Spin–orbit coupling, which is left out, may change the gap and this spectrum.", "The onsets share the error of HSE06's gap. In our one test on a magnet of a 4d or 5d metal HSE06's gap was about 2 eV wider than the measured one, and in 44 magnetic insulators of 3d metals it missed by 0.7 eV on average.", "The remaining notes are on the crystal's structure and ground state.", "The magnetic orders were compared without spin–orbit coupling, which is strong on Ir, and can change which is lowest.", "r²SCAN can choose the wrong magnetic order, or give one to a crystal that really has none."], "caution": "Some of these results are doubtful; see the notes after them.", "values": {"refractive_index_at_long_wavelengths": 2.3, "electronic_permittivity": 5.31, "refractive_index_at_589_nm": 2.92, "refractive_index_at_589_nm_by_polarisation": {"across c": 3.14, "along c": 2.42}, "birefringence_at_long_wavelengths": 0.292, "birefringence_at_589_nm": 0.965, "abbe_number": null, "onset_of_direct_absorption_at_1_per_μm_eV": 2.05, "onset_above_band_gap_eV": 0.19, "onset_of_direct_absorption_at_10_per_μm_eV": 2.33, "direct_absorption_at_589_nm_per_μm": 2.6, "efficiency_of_an_ideal_solar_cell_0.5_μm_thick_by_direct_absorption_percent": 19.3}, "structure": {"cell": {"a": 5.324, "c": 10.636}, "sites": [["Sr", "2b", 0, 0, 0], ["Sn", "2c", "1/3", "2/3", 0.25], ["Ir", "2d", "2/3", "1/3", 0.25], ["O", "12i", 0.0195, 0.3833, 0.6477]], "relaxed_in": "r²SCAN", "starting_structure": "a calculated one from the Alexandria database"}, "ground_state": {"method": "r²SCAN", "program": "dft", "energy_above_hull_meV_per_atom": 29, "magnetic_order": "antiferromagnetic", "kind_of_order_is_decided_in_this_method": false}, "notes_on_the_results": {"notes": ["Every transition is moved up by 1.20 eV, which makes the least direct gap 2.02 eV, as in HSE06. The band gap in HSE06 is 1.86 eV, and without phonons nothing is absorbed between the two.", "The transition across r²SCAN's least direct gap is weak: its Kane energy 2|p|²/m is 0.05 eV, as a mean over polarisations (0.05 across c and 0.06 along c). That is summed over the 2 transitions within about 0.03 eV of the lowest. No transition at that point up to 3.0 eV higher has a mean Kane energy of 1 eV.", "The polarisations' onsets lie close together: their spread, from where one reaches 1 per μm to where all do, is 0.06 eV.", "Up to 9 eV, the mean ε₂, smoothed, has 7 peaks, of which the lowest in energy and the most prominent are 6.3 at 2.6 eV, 4.2 at 3.3 eV, 4.3 at 3.9 eV and 5.9 at 8.0 eV.", "Light of 589 nm lies above the direct gap, so the index there is the real part of a complex one, which we haven't tested and which can change fast with the wavelength. The mean index rises by 0.5607 from 656 to 486 nm, for an Abbe number of 3.4, which doesn't count, since the crystal absorbs at or near those wavelengths.", "Sunlight (AM1.5G) offers 17.9 mA/cm² above the band gap of 1.86 eV, of which a film 500 nm thick on a mirror, with no reflection at its front, absorbs 13.5 by direct transitions. With only the radiative loss of a perfect absorber with that gap, a film's efficiency would be 19.3%. That is as uncertain as the absorption near the edge.", "The shift exceeds the gap that it corrects, so the strength of the absorption near the edge is uncertain. Where that absorption is strong, the index is uncertain too, even at long wavelengths. In a magnet one shift for all transitions is crude, and those within an ion's own shell, which colour many such crystals, are missing. Its magnetic order, with its orbitals, has less symmetry than the given structure, and so adds to any difference between polarisations. Domains, or warmth, would average that part out. If p, d or f levels of Ir form a band edge, spin–orbit coupling mixes them, which can brighten a weak or forbidden transition, though not one that parity forbids.", "The order of its spins splits polarisations that the given structure makes alike, so the spread of the onsets is unsure, and the birefringence may owe something to that order.", "The remaining notes are on the crystal's structure and ground state.", "The magnetic order is undecided, since the states that were compared may fill their orbitals differently.", "Without a U, the gap in r²SCAN of a compound with moments on an open d shell can be several times too narrow."]}, "run_times": {"this_property": ["HSE06 single point with band energies (36 atoms, 16 k-points, bands at 5 k-points, spin-polarised): 72 s on 32 vCPUs (AMD EPYC).", "r²SCAN single point with independent-particle optics, 2 runs (36 atoms, 72 k-points, spin-polarised): 56 s (1 k-point for the optics, 87 empty bands) and 62 min (150 empty bands) on 16 vCPUs (AMD EPYC).", "Together these used 17 vCPU-hours."]}}